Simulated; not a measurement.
{"formula": "NiRuP6", "space_group": "C2/m", "property": "plasma frequency and Fermi velocity", "method": {"name": "r²SCAN", "program": "The DFT code and BoltzTraP2 26.3.1", "known_error": "In our tests on 28 metals, its plasma frequencies missed the measured ones by 13% in the median and were mostly too high, most of all in the magnets Fe and FeSn, at 1.7 and 2.6 times the measured."}, "notes": ["BoltzTraP2 interpolated the bands from 632 irreducible k-points. The sums over the Fermi surface are at 300 K, without spin–orbit coupling. The plasma frequency is Drude's, unscreened. All electrons are taken to have one mean free path λ, which isn't calculated. Correlations that make electrons heavier are left out."], "caution": "Some of these results are doubtful; see the notes after them.", "values": {"plasma_frequency_eV": 1.03, "rms_fermi_velocity_1e5_m_per_s": 2.89, "resistivity_times_mean_free_path_1e-16_ohm_m2": 146, "lowest_plasma_frequency_eV": 0.76, "highest_plasma_frequency_eV": 1.3, "resistivity_times_mean_free_path_along_best_axis_1e-16_ohm_m2": 96.5, "resistivity_times_mean_free_path_along_worst_axis_1e-16_ohm_m2": 295}, "structure": {"cell": {"a": 11.104, "b": 7.934, "c": 7.903, "beta": 134.6}, "sites": [["Ni", "4e", 0.25, 0.25, 0], ["Ru", "4f", 0.25, 0.25, 0.5], ["P", "4i", 0.146, 0, 0.2856], ["P", "4i", 0.1471, 0, 0.0033], ["P", "8j", 0.0017, 0.3581, 0.8545], ["P", "8j", 0.1419, 0.1469, 0.6452]], "relaxed_in": "r²SCAN", "starting_structure": "a calculated one from the Alexandria database"}, "ground_state": {"method": "r²SCAN", "program": "dft", "energy_above_hull_meV_per_atom": 31, "magnetic_order": "none"}, "notes_on_the_results": {"notes": ["The plasma frequency is 1.30 eV at 6° from a, 0.96 along b and 0.76 at 6° from the normal to the ab plane, with a root mean square of 1.03. On their own k-mesh, these sums have 0.075 states per eV and atom at the Fermi level.", "The resistivity times λ is 96.5 × 10⁻¹⁶ Ω m² at 5° from a, 148 along b and 295 at 5° from the normal to the ab plane, with a harmonic mean of 146.", "In this method it has few carriers, whose number rests on a slight overlap of the bands, so these figures are only rough."]}, "run_times": {"this_property": ["r²SCAN single point with band energies, 5 runs (16 atoms, 192 k-points): from 13 s (bands at 86 k-points) to 32 s (bands at 632 k-points) on 16 vCPUs (AMD EPYC), summing to 1.9 min.", "BoltzTraP2, band interpolation and Boltzmann transport, 3 runs (16 atoms, 3 bands): from 2 s (86 irreducible k-points) to 3 s (632 irreducible k-points) on 4 vCPUs (Intel Xeon), summing to 7 s.", "Together these used 31 vCPU-minutes."]}}